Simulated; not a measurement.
{"formula": "Li6NiF8", "space_group": "Fm-3m", "property": "relaxed structure and formation energy", "method": {"name": "r²SCAN+U (U = 2.4 eV on Ni)", "program": "dft", "known_error": "On oxides and halides with a U in our tests, it missed measured formation enthalpies by 0.03 eV per atom and volumes by 1% on average. Its competing phases and elements may have used any of our builds. Put on one zero, their energies agreed within 0.13 meV per atom in nine of ten, but about one magnetic run in fifty ended in another state."}, "notes": ["A learned potential took the relaxation's first steps, and DFT finished it. No distortion of lower symmetry was looked for, except any that an order of spins or orbitals brings, so the crystal may be unstable against one.", "The hull is built from a list of measured and predicted phases of these elements, in the same method. Most of those were relaxed by a learned potential and then loosely by DFT, which in a few left the potential's cell as it was.", "The energies of the metals with a U, and of O₂, F₂ and Cl₂, each have a shift that is fitted to measured formation enthalpies.", "In our tests on fluorides of Cr and Co, the method favoured the metal's higher valence by about 0.2 eV per metal atom, which bears on the energy above the hull.", "A label such as F1 counts that element's sites, in the structure's order.", "The formation energy is relative to bcc Li, Ni's fitted energy and F₂'s fitted energy.", "Our list of phases has no other structure of this formula, so none was compared.", "Its gap is called direct or indirect in the zone of the magnetic cell, which is twice as large as the crystal's primitive cell and folds its bands.", "In our tests on five chlorides and bromides, the gap in r²SCAN with a U was up to 1.5 eV too narrow. We have tested no fluoride, whose gap may be several eV too narrow.", "r²SCAN+U can choose the wrong magnetic order, or give one to a crystal that really has none."], "structure": {"cell": {"a": 8.132}, "sites": [["Li", "24d", 0, 0.25, 0.25], ["Ni", "4a", 0, 0, 0], ["F", "8c", 0.25, 0.25, 0.25], ["F", "24e", 0.2423, 0, 0]], "relaxed_in": "r²SCAN+U (U = 2.4 eV on Ni)", "before_relaxation": {"source": "a calculated one from the Alexandria database", "space_group": "Fm-3m", "cell": {"a": 8.284}, "sites": [["Li", "24d", 0, 0.25, 0.25], ["Ni", "4a", 0, 0, 0], ["F", "8c", 0.25, 0.25, 0.25], ["F", "24e", 0.2406, 0, 0]]}}, "values": {"formation_energy_eV_per_atom": -2.977, "energy_above_hull_meV_per_atom": 30, "band_gap_eV": 5.35, "gap_is_direct": false, "least_direct_gap_eV": 5.41, "density_g_per_cm3": 3.12, "volume_Å3_per_atom": 8.96, "magnetic_order": "antiferromagnetic", "kind_of_order_is_decided_in_this_method": true, "net_moment_μB_per_formula_unit": 0.0, "dimensions_of_bonding": 3, "is_polar": false, "nearest_neighbours_Å": {"Ni–F": 1.97, "Li–F": 2.03}, "neighbours": {"Li": "6 F at 2.03 Å [LiF₆ octahedron, angles 86 to 94°]", "Ni": "6 F at 1.97 Å [NiF₆ octahedron]", "F1": "6 Li at 2.03 Å", "F2": "1 Ni at 1.97 Å and 4 Li at 2.03 Å"}, "shortest_distances_of_other_pairs_Å": {"Li–Li": 2.88, "Li–Ni": 2.88}, "lowest_mixture_of_other_formulas": [{"formula": "LiF", "space_group": "Fm-3m", "share_of_atoms": 0.8, "formation_energy_eV_per_atom": -3.182, "structure_is_from": "the Materials Project"}, {"formula": "NiF2", "space_group": "P4_2/mnm", "share_of_atoms": 0.2, "formation_energy_eV_per_atom": -2.309, "structure_is_from": "the Materials Project"}], "energy_above_that_mixture_meV_per_atom": 30}, "notes_on_the_results": {"notes": ["The lowest orders that were compared lie within 1 meV per magnetic atom of each other, so in this method the crystal would order only below about 10 K, if at all, unless other pairs of spins couple more strongly.", "Through its 6 F, Li shares edges with 8 Li and 2 Ni, and corners with 6 Li (Li–F–Li 176 to 180°). Through its 6 F, Ni shares edges with 12 Li.", "The relaxed crystal is itself among the listed phases, one from Alexandria.", "Occupations of the d shells' natural orbitals, out of 1 for each spin, with U = 2.4 eV on Ni: Ni, majority 1.00 × 5 and minority 1.00 × 3, 0.12 × 2."]}, "run_times": {"relaxation_and_ground_state": ["The learned potential PET-OMat, first guess at the structure, which DFT may not use (15 atoms): 8 s on 4 vCPUs (Intel Xeon).", "r²SCAN+U single point, 7 runs: from 5 s (15 atoms, 4×4×4 k-mesh, spin-polarised, light settings) to 11 s (15 atoms, 4×4×4 k-mesh, spin-polarised) on 4 vCPUs, summing to 59 s.", "r²SCAN+U single point (30 atoms, 216 k-points, spin-polarised): 8 s on 16 vCPUs (AMD EPYC).", "r²SCAN+U relaxation (15 atoms, 4×4×4 k-mesh, spin-polarised, 5 steps): 14 s on 4 vCPUs (Intel Xeon).", "r²SCAN+U single point with band energies, 3 runs (30 atoms, 216 k-points, spin-polarised): from 11 s (bands at 18 k-points) to 21 s (bands at 51 k-points) on 16 vCPUs (AMD EPYC), summing to 46 s.", "Together these used 20 vCPU-minutes."]}}